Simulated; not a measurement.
{"formula": "ZnIn2Te3Se", "space_group": "P1", "property": "point defect", "of": {"defect": "Te on Se's site"}, "method": {"name": "r²SCAN+rVV10 supercell at one k-point, searched from several starting structures in PBEsol, corrected for its size, and set against HSE06's band edges", "program": "VASP 6.6.1, with our DFT code for the band edges and the permittivity, and pydefect 0.10.1 for the correction"}, "notes": ["Charges from +2 to −2 were calculated, in a supercell of 49 atoms whose images lie 11.3 Å apart. There, at one mean-value k-point, away from Γ, VASP relaxed 15 defect structures with PBEsol, and then, with r²SCAN+rVV10, the best at each charge that the defect held. A relaxation stops, often at its first step in the second functional, once it is predicted to gain under 4 meV more in the first or 8 meV in the second, and that gain is counted. One that runs out of steps may have up to 50 meV left. The size correction (after Kumagai and Oba) uses a static permittivity of 11.1 to 11.8 by axis.", "An electron that might trap itself beside it wasn't sought. Only the nearest neighbours are listed, so longer bonds may be left out.", "The remaining notes are on the crystal's structure and ground state.", "The gap in r²SCAN+rVV10 is typically 20 to 30% too narrow, by our tests.", "With spin–orbit coupling a gap in r²SCAN+rVV10 is usually too narrow, so it needn't be nearer the real one than the gap without."], "structure": {"cell": {"a": 6.047, "b": 6.06, "c": 7.409, "alpha": 65.96, "beta": 65.98, "gamma": 89.43}, "sites": [["Zn", "1a", 0, 0, 0], ["In", "1a", 0.2355, 0.7572, 0.4841], ["In", "1a", 0.4818, 0.5195, 0.9975], ["Te", "1a", 0.393, 0.3567, 0.7263], ["Te", "1a", 0.6425, 0.1416, 0.2621], ["Te", "1a", 0.8585, 0.9348, 0.7283], ["Se", "1a", 0.0877, 0.6283, 0.247]], "relaxed_in": "r²SCAN+rVV10", "starting_structure": "a calculated one from the Open Quantum Materials Database"}, "values": {"host_band_gap_eV": 1.64, "stable_charges": [0], "transition_levels": [], "formation_energy_with_fermi_level_at_valence_band_top_eV": {"0": -0.02}, "formation_energy_with_fermi_level_in_mid_gap_eV": -0.02, "growth_for_these_energies": {"favours_the_defect": "most", "chemical_potentials_from_elements_at_0_K_eV": {"Te": 0.0, "Se": -0.46}, "in_equilibrium_with": ["the phases into which the crystal would decompose, in its place", "solid ZnIn₂Se₄ from the Materials Project", "solid ZnIn₂Te₄ from the Materials Project"]}}, "ground_state": {"method": "r²SCAN+rVV10", "program": "our DFT code", "energy_above_hull_meV_per_atom": 9, "magnetic_order": "none"}, "notes_on_the_results": {"notes": ["Aligned by the mean electrostatic potential, HSE06's valence-band top lies 0.21 eV below r²SCAN+rVV10's, and its conduction-band bottom 0.18 eV above r²SCAN+rVV10's, whose gap is 1.25 eV with the supercell's settings. These values leave out spin–orbit coupling, which narrows the ground state's gap by 0.21 eV. Unless it is said below, a deep level stays put while those edges move, so its depth changes by that edge's shift.", "The defect is neutral at every Fermi level, with no level in the gap.", "At a charge of 0, it has 1 Zn at 2.63 Å and 2 In at 2.79 Å, where Se had 1 Zn at 2.47 Å and 2 In at 2.63 Å.", "These energies put the crystal 9 meV per atom above its competing phases of other formulas, which is within the functional's error, so it is taken as level with them, which narrows the chemical potentials' range or fixes them.", "When neutral it costs about nothing, so it mixes freely with the host."], "on_the_method": {"known_error": "This sort of defect wasn't checked systematically, but donors' levels deeper than 0.1 eV were 0.4 eV from measured ones on average, and anion vacancies' 0.6 eV; formation energies were 0.5 eV off for Schottky and Frenkel pairs, nearly all in halides, and a like calculation of neutral oxygen vacancies was 0.8 eV off."}}, "run_times": {"this_property": ["Our DFT code, r²SCAN single point, 2 runs (7 atoms): 15 s (48 k-points) and 35 s (180 k-points) on 4 vCPUs (AMD EPYC).", "Our DFT code, r²SCAN single point with band energies (7 atoms, 48 k-points, bands at 196 k-points): 14 s on 16 vCPUs (AMD EPYC).", "Our DFT code, r²SCAN single point with band energies (7 atoms, 48 k-points, bands at 22 k-points): 16 s on 4 vCPUs (AMD EPYC).", "Our DFT code, HSE06 single point with band energies (7 atoms, 100 k-points, bands at 3 k-points): 2.4 min on 32 vCPUs (Intel Xeon).", "Our DFT code, r²SCAN single point with band energies (7 atoms, 100 k-points, bands at 4 k-points): 20 s on 4 vCPUs (Intel Xeon).", "Our DFT code, r²SCAN DFPT Γ-point phonons, permittivity and Born charges with their ground state (7 atoms, 120 k-points, 448-point k-mesh for the density and further k-points of its own for the field's response): 4.7 min on 16 vCPUs (Intel Xeon).", "pydefect, finite-size charge corrections, 12 runs: 2 s each on 4 vCPUs (Intel Xeon), summing to 24 s.", "Its runs, timed or not, include those on the perfect crystal, and any on an element, but not those behind its hull of competing phases."]}}